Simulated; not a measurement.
{"formula": "SnMoF5", "space_group": "C2/c", "property": "a calculation that gave no result", "of": {"calculation": "magnetocrystalline anisotropy", "settings": {"functional": "r2SCAN", "self-consistent": false}}, "method": {"name": "magnetocrystalline anisotropy, for the crystal as relaxed in r²SCAN+U (U = 2.7 eV on Mo)", "program": "dft"}, "notes": ["The remaining notes are on the crystal's structure and ground state.", "The gap in r²SCAN+U may be too narrow, but a U on Mo or W can also open a gap in a crystal that is really a metal.", "r²SCAN+U can choose the wrong magnetic order, or give one to a crystal that really has none."], "caution": "The crystal's structure or ground state is in some doubt; see the notes after the results.", "structure": {"cell": {"a": 7.388, "b": 7.553, "c": 7.712, "beta": 98.44}, "sites": [["Sn", "4e", 0, 0.5402, 0.25], ["Mo", "4a", 0, 0, 0], ["F", "4e", 0, 0.1028, 0.25], ["F", "8f", 0.0974, 0.2369, 0.6168], ["F", "8f", 0.2702, 0.0703, 0.0103]], "relaxed_in": "r²SCAN+U (U = 2.7 eV on Mo)", "starting_structure": "a calculated one from the Alexandria database"}, "ground_state": {"method": "r²SCAN+U", "program": "dft", "energy_above_hull_meV_per_atom": 23, "magnetic_order": "antiferromagnetic"}, "notes_on_the_results": {"notes": ["The anisotropy is not settled, since second variation couldn't be solved, and self-consistent runs alone aren't made for an order of so low a symmetry. The finest k-mesh has 45 points, with a smearing of 0.05 eV.", "The remaining notes are on the crystal's structure and ground state.", "The crystal's relaxation moved far from the starting structure."]}, "run_times": {"this_calculation": ["r²SCAN single point with force-theorem magnetic anisotropy, stopped by an error (14 atoms, 45 k-points, spin-polarised): 21 s on 16 vCPUs (AMD EPYC).", "r²SCAN single point (14 atoms, 45 k-points, spin-polarised): 30 s on 4 vCPUs (AMD EPYC).", "pymatgen, Ewald sums of magnetic dipoles: 1 s on 4 vCPUs (Intel Xeon).", "Together these used 7.7 vCPU-minutes."]}}